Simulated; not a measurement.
{"formula": "SbO2", "space_group": "C2/c", "property": "self-trapping of a carrier as a small polaron", "of": {"carrier": "electron"}, "method": {"name": "r²SCAN supercell at one k-point, searched from several distortions in PBEsol, with the carrier's self-interaction avoided by taking its energy from an orbital of the distorted, neutral cell and its forces from a run with a twentieth of it, and corrected for the cell's size", "program": "VASP 6.6.1, with our DFT code for the permittivities, and pydefect 0.10.1 for the correction", "known_error": "In 34 cases in oxides and halides, of which only three were free holes, it agreed with measurement on whether a carrier traps itself."}, "notes": ["A starting distortion around a single atom was calculated for Sb, and for no other element.", "The values leave out spin–orbit coupling.", "The remaining notes are on the crystal's structure and ground state.", "The gap in r²SCAN is typically 20 to 30% too narrow, by our tests."], "values": {"trapping_energy_eV": 0.0}, "structure": {"cell": {"a": 12.127, "b": 4.864, "c": 5.406, "beta": 104.21}, "sites": [["Sb", "4c", 0.25, 0.25, 0], ["Sb", "4e", 0, 0.2124, 0.25], ["O", "8f", 0.0938, 0.0876, 0.9657], ["O", "8f", 0.1924, 0.4483, 0.6761]], "relaxed_in": "r²SCAN", "starting_structure": "a measured one from the Crystallography Open Database"}, "ground_state": {"method": "r²SCAN", "program": "our DFT code", "energy_above_hull_meV_per_atom": 0, "magnetic_order": "none"}, "notes_on_the_results": {"notes": ["The supercell has 72 atoms, and its images lie 10.2 Å apart. In that cell, at one mean-value k-point, away from Γ, VASP relaxed three starting distortions with PBEsol, and then with r²SCAN the lowest that stayed localised and the likeliest that didn't. In r²SCAN, at that k-point, the undistorted cell's lowest empty orbital is 52% on O and 48% on Sb, counting only what lies within spheres about the atoms, which would miss much of it if it is s-like. The electron's level is the energy of the lowest empty orbital of the distorted, neutral cell.", "A localised electron is only metastable, and costs 0.01 eV more than a free one at the conduction-band bottom. So the trapping energy is given as 0, though that cost is within this method's error. Its level lies 0.89 eV below that edge, and the distortion costs 0.90 eV.", "27% of its orbital is on one Sb, with 30% in all on four O nearby. The Sb's 6 bonds to O, of 1.97 to 2.02 Å, lengthen by 0.09 Å.", "These energies already include pydefect's correction for the cell's small size, mostly for the ions' polarisation beyond it. It lowers the electron's energy by 0.31 eV and deepens its level by 0.60 eV, but those parts depend on the supercell, and only the totals belong to the crystal. The correction uses a high-frequency permittivity of 4.4 to 5.1 by axis, and a static permittivity of 12 to 31 by axis."]}, "run_times": {"this_property": ["Our DFT code, r²SCAN single point (12 atoms, 60 k-points): 4 s on 4 vCPUs (AMD EPYC).", "Our DFT code, r²SCAN DFPT Γ-point phonons, permittivity and Born charges with their ground state (12 atoms, 100 k-points, further k-points of its own for the field's response): 26 s on 16 vCPUs (AMD EPYC).", "pydefect, finite-size charge corrections, 4 runs: 2 to 5 s each on 4 vCPUs (AMD EPYC), summing to 13 s."]}}